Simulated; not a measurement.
{"formula": "Sr2Bi2O5", "space_group": "Pnma", "property": "an insulator's quasiparticle gap, as photoemission measures it", "method": {"name": "G₀W₀, starting from the crystal as relaxed in r²SCAN", "program": "dft", "settings": {"start": "r²SCAN"}, "as_run": ["G₀W₀ from r²SCAN, by the DFT code, on the structure that r²SCAN relaxed in the DFT code, with the screening's full dependence on frequency and without spin–orbit coupling or phonons."], "by_quantity": ["band gap, least direct gap: G₀W₀ from r²SCAN"], "in_general": "One step of many-body perturbation theory corrects a starting functional's band edges for screened exchange and correlation. Excitons, phonons and spin–orbit coupling, which usually lower absorption edges, are left out. Started from r²SCAN it averaged 0.1 eV above 24 simple solids' measured gaps, and started from HSE06 0.3, scattering by 0.2. From r²SCAN, shallow filled d levels left gaps too narrow, by 1.4 eV in CuCl and 0.5 in ZnO, probably partly because our basis is incomplete. The DFT code calculates the quasiparticle levels. Our own scripts extrapolate them in plane waves and k-points, interpolate the corrections onto the crystal's denser bands, and for heavy atoms may estimate spin–orbit coupling from its effect in r²SCAN.", "caveats": ["It has also been described in Cmcm. This is the ordered structure in its subgroup Pnma."]}, "notes": ["G₀W₀ from r²SCAN, by the DFT code, on the structure that r²SCAN relaxed in the DFT code, with the screening's full dependence on frequency and without spin–orbit coupling or phonons."], "caution": "Some of these results are doubtful; see the notes after them.", "structure": {"cell": {"a": 14.389, "b": 6.184, "c": 7.671}, "sites": [["Sr", "4c", 0.0533, 0.25, 0.1233], ["Sr", "4c", 0.0661, 0.25, 0.6267], ["Bi", "4c", 0.3089, 0.25, 0.3691], ["Bi", "4c", 0.3162, 0.25, 0.8837], ["O", "4c", 0.2582, 0.25, 0.6283], ["O", "8d", 0.0863, 0.5102, 0.3674], ["O", "8d", 0.0928, 0.511, 0.8821]], "relaxed_in": "r²SCAN", "starting_structure": "a calculated one from the Materials Project"}, "values": {"band_gap_by_G₀W₀_from_r²SCAN_in_eV": 3.98, "least_direct_gap_by_G₀W₀_from_r²SCAN_in_eV": 4.03, "excess_of_the_least_direct_gap_over_the_band_gap_by_G₀W₀_from_r²SCAN_in_eV": 0.05}, "notes_on_the_results": {"notes": ["Band gap by G₀W₀: 3.98 eV, indirect, from Γ to a point near k = (0, 0.27, 0). At their nearest, the two edges' k-points lie 0.28 Å⁻¹ apart. The least direct gap is 4.03 eV, at Γ. Other k-points, in another valley or along a flat band, lie so near an edge in energy that whether the gap is direct is too close to tell. Taken at face value, the conduction band is 0.05 eV higher at Γ than at a point near k = (0, 0.27, 0). Here k is in the reciprocal axes of the conventional cell.", "In r²SCAN, G₀W₀'s two edge states lie 2.67 eV apart. With bare exact exchange in place of r²SCAN's exchange and correlation they would lie 9.2 eV apart, so screening takes back 5.2 eV. The quasiparticles' weights Z are 0.77 at the top and 0.81 at the bottom.", "Convergence: 8 k-points, with the screening and the empty bands cut off at 100 eV, give an unconverged 3.65 eV. Extrapolating the mesh, from 4 and 8 points, changes that by 0.00 eV. Extrapolating the basis, by runs with harder PAW files and cutoffs of up to 260 eV on a coarser mesh, and by a remainder that is fitted to higher cutoffs in small cells, changes it by +0.34 eV. An edge lies between the mesh's points, where the correction is interpolated. The numerical error is about ±0.08 eV, mostly from the basis.", "Spin–orbit coupling narrows r²SCAN's gap by 0.06 eV, and with its effect on each edge G₀W₀ would give about 3.93 eV."], "on_the_method": {"caveats": ["An edge lies between the mesh's points, where the correction is interpolated. The numerical error is about ±0.08 eV, mostly from the basis."], "uncertainty_of_the_calculation": {"band gap": "0.08 eV"}}}, "run_times": {"this_calculation": ["G₀W₀@r²SCAN quasiparticle energies with their ground state, 3 runs (36 atoms): from 46 s (4 k-points, 1,710 bands, 100 eV screening cutoff) to 3.3 min (8 k-points, 1,710 bands, 100 eV screening cutoff) on 16 vCPUs (AMD EPYC), summing to 6.1 min.", "G₀W₀@r²SCAN quasiparticle energies with their ground state (36 atoms, 2 k-points, 1,710 bands, 100 eV screening cutoff): 84 s on 4 vCPUs (AMD EPYC).", "G₀W₀@r²SCAN quasiparticle energies with their ground state, 2 runs (36 atoms, 2 k-points): 2.2 min (3,477 bands, 165 eV screening cutoff) and 6.2 min (6,691 bands, 260 eV screening cutoff) on 60 vCPUs (AMD EPYC).", "r²SCAN single point with band energies, 2 runs (36 atoms, 18 k-points): 17 s (bands at 1 k-point) and 18 s (bands at 2 k-points) on 4 vCPUs (AMD EPYC).", "r²SCAN+SOC single point with band energies (36 atoms, 18 k-points, with a search for the band edges over many further k-points): 46 s on 16 vCPUs (AMD EPYC).", "Together these used 10 vCPU-hours."]}}